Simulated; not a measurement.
{"formula": "Hf2Ti5In5", "space_group": "C2/m", "property": "altermagnetism and spin splitting", "method": {"name": "r²SCAN", "program": "dft", "known_error": "Its classing of a given order agreed with a second analysis for all 137 antiferromagnets in our tests, so it is as sure as the calculated order and structure."}, "notes": ["In the calculated order, spins are opposed in all of the Ti2–Ti2 pairs at 2.98 Å and in none of the Ti1–Ti1 pairs at 3.88 Å. An element's sites are numbered as they come in the structure. The real crystal's pattern can be another.", "The values leave out spin–orbit coupling.", "The remaining notes are on the crystal's structure and ground state.", "r²SCAN can give a metal moments that are too large, or that the real one lacks, and can choose the wrong order."], "values": {"is_altermagnet": false, "largest_spin_moment_within_a_sphere_μB": 0.96}, "structure": {"cell": {"a": 13.798, "b": 3.877, "c": 9.854, "beta": 115.99}, "sites": [["Hf", "4i", 0.0837, 0, 0.7549], ["Ti", "2a", 0, 0, 0], ["Ti", "4i", 0.1702, 0, 0.5065], ["Ti", "4i", 0.2514, 0, 0.2523], ["In", "2d", 0, 0.5, 0.5], ["In", "4i", 0.331, 0, 0.9925], ["In", "4i", 0.4042, 0, 0.7384]], "relaxed_in": "r²SCAN", "starting_structure": "a calculated one from the Alexandria database"}, "ground_state": {"method": "r²SCAN", "program": "dft", "energy_above_hull_meV_per_atom": 43, "magnetic_order": "antiferromagnetic"}, "notes_on_the_results": {"notes": ["It isn't an altermagnet, since a translation takes one spin's atoms to the other's, which makes the two spins' bands the same at every k-point. None of the orders that were searched is one."]}}